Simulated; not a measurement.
{"formula": "ZnCrO3", "space_group": "C2/c", "property": "relaxed structure and formation energy", "method": {"name": "r²SCAN+U (U = 1 eV on Cr)", "program": "dft", "known_error": "On oxides and halides with a U in our tests, it missed measured formation enthalpies by 0.03 eV per atom and volumes by 1% on average. Its competing phases and elements may have used any of our builds. Put on one zero, their energies agreed within 0.13 meV per atom in nine of ten, but about one magnetic run in fifty ended in another state."}, "notes": ["A learned potential took the relaxation's first steps, and DFT finished it. No distortion of lower symmetry was looked for, except any that an order of spins or orbitals brings, so the crystal may be unstable against one.", "The hull is built from a list of measured and predicted phases of these elements, in the same method. Most of those were relaxed by a learned potential and then loosely by DFT, which in a few left the potential's cell as it was.", "The energies of the metals with a U, and of O₂, F₂ and Cl₂, each have a shift that is fitted to measured formation enthalpies.", "A label such as Cr1 counts that element's sites, in the structure's order.", "The formation energy is relative to hcp Zn, Cr's fitted energy and O₂'s fitted energy.", "r²SCAN+U can choose the wrong magnetic order, or give one to a crystal that really has none."], "caution": "Some of these results are doubtful; see the notes after them.", "values": {"formation_energy_eV_per_atom": -1.886, "energy_above_hull_meV_per_atom": 78, "band_gap_eV": 0.21, "gap_is_direct": false, "least_direct_gap_eV": 0.28, "density_g_per_cm3": 5.21, "volume_Å3_per_atom": 10.54, "magnetic_order": "ferromagnetic", "kind_of_order_is_decided_in_this_method": true, "net_moment_μB_per_formula_unit": 2.0, "dimensions_of_bonding": 3, "is_polar": false, "nearest_neighbours_Å": {"Cr–O": 1.79, "Zn–O": 1.93}, "neighbours": {"Zn": "4 O at 1.93 to 1.96 Å [ZnO₄ tetrahedron, angles 104 to 123°]", "Cr1": "6 O (2 at 1.81, 2 at 1.99 and 2 at 2.01 Å) [CrO₆ octahedron, uneven bonds, angles 79 to 102°]", "Cr2": "6 O (2 at 1.79, 2 at 1.97 and 2 at 2.03 Å) [CrO₆ octahedron, uneven bonds, angles 78 to 104°]", "O1": "1 Zn at 1.96 Å and 3 Cr (1 at 1.99, 1 at 2.01 and 1 at 2.03 Å)", "O2": "2 Cr at 1.81 and 1.97 Å and 1 Zn at 1.93 Å", "O3": "1 Cr at 1.79 Å and 2 Zn at 1.94 and 1.95 Å"}, "shortest_distances_of_other_pairs_Å": {"Cr–Cr": 2.96, "Zn–Zn": 3.05, "Zn–Cr": 3.22}, "lowest_mixture_of_other_formulas": [{"formula": "ZnCr2O4", "space_group": "Fd-3m", "share_of_atoms": 0.467, "formation_energy_eV_per_atom": -2.261, "structure_is_from": "the Materials Project"}, {"formula": "ZnCrO4", "space_group": "Cmcm", "share_of_atoms": 0.4, "formation_energy_eV_per_atom": -1.701, "structure_is_from": "the Materials Project"}, {"formula": "ZnO", "space_group": "P6_3mc", "share_of_atoms": 0.133, "formation_energy_eV_per_atom": -1.71, "structure_is_from": "the Materials Project"}], "energy_above_that_mixture_meV_per_atom": 78}, "structure": {"cell": {"a": 9.694, "b": 8.497, "c": 5.152, "beta": 96.73}, "sites": [["Zn", "8f", 0.1969, 0.0963, 0.309], ["Cr", "4e", 0, 0.4031, 0.25], ["Cr", "4e", 0, 0.7696, 0.25], ["O", "8f", 0.1005, 0.415, 0.6093], ["O", "8f", 0.1032, 0.2602, 0.0982], ["O", "8f", 0.1291, 0.1007, 0.6488]], "relaxed_in": "r²SCAN+U (U = 1 eV on Cr)", "before_relaxation": {"source": "a calculated one from the Alexandria database", "space_group": "C2/c", "cell": {"a": 9.849, "b": 8.663, "c": 5.249, "beta": 97.28}, "sites": [["Zn", "8f", 0.1949, 0.0957, 0.3126], ["Cr", "4e", 0, 0.4042, 0.25], ["Cr", "4e", 0, 0.768, 0.25], ["O", "8f", 0.1006, 0.4152, 0.6114], ["O", "8f", 0.1031, 0.2605, 0.1001], ["O", "8f", 0.1295, 0.1006, 0.6508]]}}, "notes_on_the_results": {"notes": ["Through its 4 O, Zn shares corners with 2 Zn (Zn–O–Zn 103°) and 7 Cr. Through its 6 O, Cr1 shares edges with 5 Cr, and corners with 6 Zn. Through its 6 O, Cr2 shares edges with 3 Cr, and corners with 8 Zn.", "Another structure of this formula, one built by analogy in space group P-1, lies 3 meV per atom above the crystal, which counts as a tie, and its volume is about 5% smaller.", "Occupations of the d shells' natural orbitals, out of 1 for each spin, with U = 1 eV on Cr: Cr1, majority 0.98, 0.97, 0.43 × 2, 0.35 and minority 0.33, 0.29, 0.20, 0.12, 0.11; Cr2, majority 0.96 × 2, 0.42, 0.40, 0.36 and minority 0.32, 0.29, 0.21, 0.14, 0.13.", "The electrons with a U may settle in several states, and this is the lowest that a search found in this cell.", "The band gap is indirect, from the zone-boundary point k = (1, 0, 0) to a point near k = (0, 0.28, 0). Both edges of the gap belong to the majority spin. The least direct gap within one spin lies at a point near k = (0, 0.36, 0). Here k is in the reciprocal axes of the conventional cell.", "In our tests on oxides of tetravalent or pentavalent Cr, so narrow a gap in r²SCAN with a U was typically a quarter of HSE06's. So it may be several times too narrow, though the only one that we could set against measurement was too wide."]}, "run_times": {"relaxation_and_ground_state": ["The learned potential PET-OMat, first guess at the structure, which DFT may not use (20 atoms): 12 s on 4 vCPUs (AMD EPYC).", "r²SCAN+U single point, 11 runs (20 atoms): from 11 s (30 k-points, spin-polarised, light settings) to 41 s (48 k-points, spin-polarised) on 4 vCPUs (AMD EPYC), summing to 4.2 min.", "r²SCAN+U single point, 36 runs (spin-polarised): from 8 s (20 atoms, 96 k-points, light settings) to 2.0 min (80 atoms, 64 k-points) on 16 vCPUs (AMD EPYC), summing to 13 min.", "r²SCAN+U search for the lowest filling of the orbitals, 2 runs (20 atoms, 12 k-points, spin-polarised, light settings): 14 to 37 s each on 4 vCPUs (AMD EPYC).", "r²SCAN+U relaxation, 3 runs (spin-polarised): from 23 s (20 atoms, 90 k-points, 8 steps) to 1.9 min (80 atoms, 32 k-points, 5 steps) on 16 vCPUs (AMD EPYC), summing to 3.6 min.", "r²SCAN+U single point with band energies, 3 runs (20 atoms, 256 k-points, spin-polarised): from 18 s (bands at 10 k-points) to 43 s (bands at 206 k-points) on 16 vCPUs (AMD EPYC), summing to 82 s.", "Together these used 5.2 vCPU-hours."]}}